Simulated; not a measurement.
{"material": "amorphous BaSiO₃ on GaN", "family": "amorphous insulators on GaN and silicon carbide", "design": {"channel": "GaN", "host": "Ba", "guest": "Si", "share": 0.5, "nitrogen": 0}, "what": "one periodic stack of amorphous BaSiO₃ and GaN(0001), with two interfaces", "formula": "Ba22Ga120H18N120O75Si22", "method": "Quenched from the melt with the learned potential PET-MAD, and partly relaxed in r²SCAN with the channel's inner planes held. The barriers use this stack's line-up, HSE06 edges for the channel, and dielectric-dependent PBE0 edges for the vibrating glass. The channel is two mirrored halves, whose backs are capped with hydrogen and face each other across a gap.", "check_against_measurements": {"summary": "Barriers for holes were compared with 18 photoemission values from three groups, mostly of simple oxides on GaN. A change of insulator within one group's values was 0.63 eV off, against 1.03 eV for predicting no change, but among the metal oxides alone it was hardly better than predicting no change. Barriers for electrons failed the same check (1.6 eV off, no better than no change), and oxynitrides, the interface's own dipole and the other properties are unchecked.", "properties": {"barrier for holes": {"bar": "missed, with an error in a change of 0.63 eV, where 0.5 was allowed and predicting no change gives 1.03", "least_change_taken_as_resolved": "0.65 eV"}}, "failed": {"barrier for electrons": "an error in a change of 1.63 eV, against a bar of 0.50 and 1.60 for predicting no change"}}, "known_limit": "Against 12 measured cases on GaN and SiC, ten of this method's conduction edges were within about 0.8 eV, as often high as low. MgO's was about 3 eV too low, and that of an oxide of Al and Ti 1.5 eV too high. So a change in the barrier for electrons between insulators was no better than predicting none.", "caveats": ["By our own rule, a cell is partly crystallised if its cations' strongest Bragg peak is over half a perfect crystal's. Glassy ones have 0.15 to 0.4 of it, and some lie between.", "The hybrid's gaps of these glasses can miss those of real films by about 2 eV either way. Silica's is 9.9 eV against a measured 8.9 (Afanas'ev and Stesmans, 2000), and MgO's barriers on GaN are 2.3 eV for holes and 0.1 for electrons, against a measured 1.2 and 2.8 (Supardan and colleagues, 2019)."], "against_photoemission": "This very pair wasn't compared. In the check's SiO₂ on GaN, the barrier for holes is within 0.1 eV of the median of 2 series of measurements (whose values span 1.2 eV). This design may miss by another amount.", "quench_ps": 13.8, "partly_crystallised": false, "strongest_bragg_peak_of_the_cations": 0.28, "barriers_ev": {"electrons": 3.295, "holes": 0.455}, "r2scan_gap_at_one_k_point_ev": 1.041, "largest_force_left_ev_angstrom": 0.115, "structure_from_learned_potential": {"lattice_angstrom": [[9.567, 5.524, 0.0], [-9.567, 5.524, 0.0], [0.0, 0.0, 50.66]], "sites_fractional": [["Ga", 0.0027, 0.4995, 0.5512], ["Ga", 0.1655, 0.8298, 0.5539], ["Ga", 0.0031, 1.0, 0.5541], ["Ga", 0.1675, 0.3333, 0.5534], ["Ga", 0.335, 0.6672, 0.5517], ["Ga", 0.3376, 0.1671, 0.5542], ["Ga", 0.5033, 0.4987, 0.5532], ["Ga", 0.6591, 0.8271, 0.553], ["Ga", 0.4995, 0.9962, 0.5553], ["Ga", 0.6683, 0.3333, 0.5527], ["Ga", 0.8356, 0.6717, 0.5546], ["Ga", 0.8344, 0.1686, 0.5539], ["N", 0.1679, 0.6656, 0.5401], ["N", 0.3329, 0.9974, 0.5424], ["N", 0.1695, 0.1672, 0.542], ["N", 0.3353, 0.5, 0.5416], ["N", 0.4973, 0.8337, 0.5395], ["N", 0.5013, 0.3315, 0.5398], ["N", 0.6686, 0.6652, 0.5408], ["N", 0.8319, 0.9981, 0.5428], ["N", 0.6654, 0.1638, 0.5419], ["N", 0.8365, 0.5036, 0.542], ["N", 0.0023, 0.8338, 0.5409], ["N", 0.001, 0.3324, 0.5399], ["Ga", 0.1672, 0.6671, 0.5018], ["Ga", 0.3337, 0.9997, 0.5032], ["Ga", 0.1674, 0.1666, 0.5029], ["Ga", 0.3338, 0.4999, 0.5025], ["Ga", 0.4997, 0.834, 0.5018], ["Ga", 0.4998, 0.3328, 0.5021], ["Ga", 0.667, 0.6663, 0.5025], ["Ga", 0.8332, 0.9997, 0.5032], ["Ga", 0.666, 0.1657, 0.5029], ["Ga", 0.8333, 0.5009, 0.5026], ["Ga", 0.0003, 0.8332, 0.5026], ["Ga", 0.0001, 0.3329, 0.5019], ["N", 0.0, 0.5, 0.4899], ["N", 0.1667, 0.8333, 0.4899], ["N", 0.0, 0.0, 0.4899], ["N", 0.1667, 0.3333, 0.4899], ["N", 0.3333, 0.6667, 0.4899], ["N", 0.3333, 0.1667, 0.4899], ["N", 0.5, 0.5, 0.4899], ["N", 0.6667, 0.8333, 0.4899], ["N", 0.5, 0.0, 0.4899], ["N", 0.6667, 0.3333, 0.4899], ["N", 0.8333, 0.6667, 0.4899], ["N", 0.8333, 0.1667, 0.4899], ["Ga", 0.0, 0.5, 0.4513], ["Ga", 0.1667, 0.8333, 0.4513], ["Ga", 0.0, 0.0, 0.4513], ["Ga", 0.1667, 0.3333, 0.4513], ["Ga", 0.3333, 0.6667, 0.4513], ["Ga", 0.3333, 0.1667, 0.4513], ["Ga", 0.5, 0.5, 0.4513], ["Ga", 0.6667, 0.8333, 0.4513], ["Ga", 0.5, 0.0, 0.4513], ["Ga", 0.6667, 0.3333, 0.4513], ["Ga", 0.8333, 0.6667, 0.4513], ["Ga", 0.8333, 0.1667, 0.4513], ["N", 0.1667, 0.6667, 0.4387], ["N", 0.3333, 1.0, 0.4387], ["N", 0.1667, 0.1667, 0.4387], ["N", 0.3333, 0.5, 0.4387], ["N", 0.5, 0.8333, 0.4387], ["N", 0.5, 0.3333, 0.4387], ["N", 0.6667, 0.6667, 0.4387], ["N", 0.8333, 1.0, 0.4387], ["N", 0.6667, 0.1667, 0.4387], ["N", 0.8333, 0.5, 0.4387], ["N", 0.0, 0.8333, 0.4387], ["N", 1.0, 0.3333, 0.4387], ["Ga", 0.1667, 0.6667, 0.4], ["Ga", 0.3333, 1.0, 0.4], ["Ga", 0.1667, 0.1667, 0.4], ["Ga", 0.3333, 0.5, 0.4], ["Ga", 0.5, 0.8333, 0.4], ["Ga", 0.5, 0.3333, 0.4], ["Ga", 0.6667, 0.6667, 0.4], ["Ga", 0.8333, 1.0, 0.4], ["Ga", 0.6667, 0.1667, 0.4], ["Ga", 0.8333, 0.5, 0.4], ["Ga", 0.0, 0.8333, 0.4], ["Ga", 1.0, 0.3333, 0.4], ["N", 0.0, 0.5, 0.3874], ["N", 0.1667, 0.8333, 0.3874], ["N", 0.0, 0.0, 0.3874], ["N", 0.1667, 0.3333, 0.3874], ["N", 0.3333, 0.6667, 0.3874], ["N", 0.3333, 0.1667, 0.3874], ["N", 0.5, 0.5, 0.3874], ["N", 0.6667, 0.8333, 0.3874], ["N", 0.5, 0.0, 0.3874], ["N", 0.6667, 0.3333, 0.3874], ["N", 0.8333, 0.6667, 0.3874], ["N", 0.8333, 0.1667, 0.3874], ["Ga", 0.0, 0.5, 0.3488], ["Ga", 0.1667, 0.8333, 0.3488], ["Ga", 0.0, 0.0, 0.3488], ["Ga", 0.1667, 0.3333, 0.3488], ["Ga", 0.3333, 0.6667, 0.3488], ["Ga", 0.3333, 0.1667, 0.3488], ["Ga", 0.5, 0.5, 0.3488], ["Ga", 0.6667, 0.8333, 0.3488], ["Ga", 0.5, 0.0, 0.3488], ["Ga", 0.6667, 0.3333, 0.3488], ["Ga", 0.8333, 0.6667, 0.3488], ["Ga", 0.8333, 0.1667, 0.3488], ["N", 0.1667, 0.6667, 0.3361], ["N", 0.3333, 1.0, 0.3361], ["N", 0.1667, 0.1667, 0.3361], ["N", 0.3333, 0.5, 0.3361], ["N", 0.5, 0.8333, 0.3361], ["N", 0.5, 0.3333, 0.3361], ["N", 0.6667, 0.6667, 0.3361], ["N", 0.8333, 1.0, 0.3361], ["N", 0.6667, 0.1667, 0.3361], ["N", 0.8333, 0.5, 0.3361], ["N", 0.0, 0.8333, 0.3361], ["N", 1.0, 0.3333, 0.3361], ["H", 0.3333, 1.0, 0.316], ["H", 0.1667, 0.1667, 0.316], ["H", 0.3333, 0.5, 0.316], ["H", 0.5, 0.8333, 0.316], ["H", 0.6667, 0.6667, 0.316], ["H", 0.6667, 0.1667, 0.316], ["H", 0.8333, 0.5, 0.316], ["H", 0.0, 0.8333, 0.316], ["H", 1.0, 0.3333, 0.316], ["Ga", 0.0105, 0.5019, 0.0001], ["Ga", 0.1579, 0.8248, 0.9989], ["Ga", 0.9977, 0.9998, 0.9994], ["Ga", 0.167, 0.3308, 0.9985], ["Ga", 0.3372, 0.6726, 0.9988], ["Ga", 0.3285, 0.1645, 0.0015], ["Ga", 0.5155, 0.4993, 0.0007], ["Ga", 0.6761, 0.8326, 0.9991], ["Ga", 0.5003, 0.0026, 0.0071], ["Ga", 0.667, 0.35, 0.0015], ["Ga", 0.8156, 0.6502, 0.002], ["Ga", 0.8301, 0.1669, 0.9963], ["N", 0.1718, 0.6687, 0.0138], ["N", 0.327, 0.9946, 0.0118], ["N", 0.1634, 0.1644, 0.0135], ["N", 0.3404, 0.5018, 0.0092], ["N", 0.507, 0.8372, 0.012], ["N", 0.4925, 0.3259, 0.0146], ["N", 0.6643, 0.6674, 0.0154], ["N", 0.8348, 0.0048, 0.012], ["N", 0.6653, 0.1756, 0.0118], ["N", 0.8437, 0.5002, 0.0134], ["N", 0.9899, 0.826, 0.0109], ["N", 0.0003, 0.3303, 0.0115], ["Ga", 0.1672, 0.6668, 0.0515], ["Ga", 0.3305, 0.9991, 0.0518], ["Ga", 0.1655, 0.1666, 0.0515], ["Ga", 0.3341, 0.4999, 0.05], ["Ga", 0.5011, 0.8313, 0.0515], ["Ga", 0.4989, 0.3325, 0.0524], ["Ga", 0.6664, 0.6671, 0.0527], ["Ga", 0.8339, 0.0011, 0.0505], ["Ga", 0.6695, 0.1699, 0.0515], ["Ga", 0.8358, 0.5005, 0.0519], ["Ga", 0.9985, 0.8328, 0.0506], ["Ga", 0.9999, 0.3324, 0.0503], ["N", 0.0, 0.5, 0.0639], ["N", 0.1667, 0.8333, 0.0639], ["N", 0.0, 0.0, 0.0639], ["N", 0.1667, 0.3333, 0.0639], ["N", 0.3333, 0.6667, 0.0639], ["N", 0.3333, 0.1667, 0.0639], ["N", 0.5, 0.5, 0.0639], ["N", 0.6667, 0.8333, 0.0639], ["N", 0.5, 0.0, 0.0639], ["N", 0.6667, 0.3333, 0.0639], ["N", 0.8333, 0.6667, 0.0639], ["N", 0.8333, 0.1667, 0.0639], ["Ga", 0.0, 0.5, 0.1025], ["Ga", 0.1667, 0.8333, 0.1025], ["Ga", 0.0, 0.0, 0.1025], ["Ga", 0.1667, 0.3333, 0.1025], ["Ga", 0.3333, 0.6667, 0.1025], ["Ga", 0.3333, 0.1667, 0.1025], ["Ga", 0.5, 0.5, 0.1025], ["Ga", 0.6667, 0.8333, 0.1025], ["Ga", 0.5, 0.0, 0.1025], ["Ga", 0.6667, 0.3333, 0.1025], ["Ga", 0.8333, 0.6667, 0.1025], ["Ga", 0.8333, 0.1667, 0.1025], ["N", 0.1667, 0.6667, 0.1152], ["N", 0.3333, 1.0, 0.1152], ["N", 0.1667, 0.1667, 0.1152], ["N", 0.3333, 0.5, 0.1152], ["N", 0.5, 0.8333, 0.1152], ["N", 0.5, 0.3333, 0.1152], ["N", 0.6667, 0.6667, 0.1152], ["N", 0.8333, 1.0, 0.1152], ["N", 0.6667, 0.1667, 0.1152], ["N", 0.8333, 0.5, 0.1152], ["N", 0.0, 0.8333, 0.1152], ["N", 1.0, 0.3333, 0.1152], ["Ga", 0.1667, 0.6667, 0.1538], ["Ga", 0.3333, 1.0, 0.1538], ["Ga", 0.1667, 0.1667, 0.1538], ["Ga", 0.3333, 0.5, 0.1538], ["Ga", 0.5, 0.8333, 0.1538], ["Ga", 0.5, 0.3333, 0.1538], ["Ga", 0.6667, 0.6667, 0.1538], ["Ga", 0.8333, 1.0, 0.1538], ["Ga", 0.6667, 0.1667, 0.1538], ["Ga", 0.8333, 0.5, 0.1538], ["Ga", 0.0, 0.8333, 0.1538], ["Ga", 1.0, 0.3333, 0.1538], ["N", 0.0, 0.5, 0.1664], ["N", 0.1667, 0.8333, 0.1664], ["N", 0.0, 0.0, 0.1664], ["N", 0.1667, 0.3333, 0.1664], ["N", 0.3333, 0.6667, 0.1664], ["N", 0.3333, 0.1667, 0.1664], ["N", 0.5, 0.5, 0.1664], ["N", 0.6667, 0.8333, 0.1664], ["N", 0.5, 0.0, 0.1664], ["N", 0.6667, 0.3333, 0.1664], ["N", 0.8333, 0.6667, 0.1664], ["N", 0.8333, 0.1667, 0.1664], ["Ga", 0.0, 0.5, 0.2051], ["Ga", 0.1667, 0.8333, 0.2051], ["Ga", 0.0, 0.0, 0.2051], ["Ga", 0.1667, 0.3333, 0.2051], ["Ga", 0.3333, 0.6667, 0.2051], ["Ga", 0.3333, 0.1667, 0.2051], ["Ga", 0.5, 0.5, 0.2051], ["Ga", 0.6667, 0.8333, 0.2051], ["Ga", 0.5, 0.0, 0.2051], ["Ga", 0.6667, 0.3333, 0.2051], ["Ga", 0.8333, 0.6667, 0.2051], ["Ga", 0.8333, 0.1667, 0.2051], ["N", 0.1667, 0.6667, 0.2177], ["N", 0.3333, 1.0, 0.2177], ["N", 0.1667, 0.1667, 0.2177], ["N", 0.3333, 0.5, 0.2177], ["N", 0.5, 0.8333, 0.2177], ["N", 0.5, 0.3333, 0.2177], ["N", 0.6667, 0.6667, 0.2177], ["N", 0.8333, 1.0, 0.2177], ["N", 0.6667, 0.1667, 0.2177], ["N", 0.8333, 0.5, 0.2177], ["N", 0.0, 0.8333, 0.2177], ["N", 1.0, 0.3333, 0.2177], ["H", 0.3333, 1.0, 0.2378], ["H", 0.1667, 0.1667, 0.2378], ["H", 0.3333, 0.5, 0.2378], ["H", 0.5, 0.8333, 0.2378], ["H", 0.6667, 0.6667, 0.2378], ["H", 0.6667, 0.1667, 0.2378], ["H", 0.8333, 0.5, 0.2378], ["H", 0.0, 0.8333, 0.2378], ["H", 1.0, 0.3333, 0.2378], ["O", 0.145, 0.3382, 0.5896], ["O", 0.6607, 0.3474, 0.5888], ["Si", 0.8691, 0.873, 0.7794], ["Ba", 0.843, 0.7418, 0.8568], ["O", 0.9317, 0.1619, 0.7596], ["Si", 0.1739, 0.6768, 0.9515], ["O", 0.1722, 0.6672, 0.9203], ["O", 0.0054, 0.8988, 0.7647], ["Ba", 0.8585, 0.3914, 0.8226], ["O", 0.7808, 0.1426, 0.6991], ["O", 0.1986, 0.168, 0.921], ["O", 0.5091, 0.0068, 0.8615], ["Ba", 0.5299, 0.3151, 0.9296], ["O", 0.7465, 0.1113, 0.891], ["Ba", 0.6636, 0.0507, 0.7501], ["O", 0.8479, 0.9289, 0.6749], ["Ba", 0.2407, 0.8349, 0.8799], ["O", 0.4454, 0.8388, 0.7783], ["Si", 0.7629, 0.4398, 0.8864], ["O", 0.7846, 0.3525, 0.6717], ["Si", 0.7606, 0.2778, 0.7006], ["O", 0.6644, 0.4619, 0.8062], ["O", 0.7973, 0.9535, 0.8558], ["O", 0.4932, 0.4582, 0.5883], ["O", 0.1467, 0.6433, 0.6338], ["O", 0.7891, 0.4074, 0.9163], ["O", 0.1679, 0.7149, 0.7047], ["Ba", 0.5282, 0.7624, 0.682], ["O", 0.7289, 0.5989, 0.7407], ["O", 0.5159, 0.0951, 0.9104], ["O", 0.2514, 0.8899, 0.7989], ["O", 0.501, 0.9585, 0.5911], ["Si", 0.8372, 0.8233, 0.6527], ["O", 0.4571, 0.0814, 0.7691], ["Si", 0.6406, 0.674, 0.7482], ["Ba", 0.4685, 0.3577, 0.8474], ["Ba", 0.9643, 0.3293, 0.9269], ["O", 0.5428, 0.6669, 0.725], ["O", 0.3231, 0.1835, 0.9652], ["O", 0.8453, 0.705, 0.5909], ["Ba", 0.7548, 0.0989, 0.646], ["O", 0.1597, 0.2966, 0.9623], ["Si", 0.3583, 0.9178, 0.7744], ["O", 0.522, 0.3441, 0.6313], ["O", 0.2521, 0.8528, 0.7481], ["O", 0.2614, 0.236, 0.6637], ["Ba", 0.8154, 0.5081, 0.6308], ["Ba", 0.9913, 0.0731, 0.7184], ["O", 0.041, 0.019, 0.9632], ["Ba", 0.5786, 0.8924, 0.8248], ["Si", 0.1647, 0.6622, 0.6032], ["Si", 0.4704, 0.0576, 0.6939], ["O", 0.0368, 0.5027, 0.5896], ["O", 0.0363, 0.284, 0.8075], ["Ba", 0.1526, 0.0704, 0.8163], ["Ba", 0.8777, 0.7821, 0.9346], ["O", 0.2737, 0.7148, 0.8334], ["O", 0.8939, 0.0, 0.7995], ["Ba", 0.5999, 0.9282, 0.9379], ["Si", 0.2781, 0.3337, 0.6895], ["O", 0.8932, 0.5256, 0.8673], ["Ba", 0.0785, 0.4867, 0.6794], ["Si", 0.2804, 0.8585, 0.7167], ["O", 0.063, 0.6127, 0.799], ["Si", 0.5136, 0.3301, 0.6001], ["Si", 0.176, 0.1636, 0.9528], ["Ba", 0.283, 0.05, 0.6397], ["O", 0.8421, 0.3946, 0.7226], ["O", 0.5851, 0.7696, 0.5858], ["O", 0.9991, 0.337, 0.6326], ["Si", 0.6437, 0.5953, 0.8029], ["O", 0.5839, 0.2031, 0.7084], ["O", 0.5546, 0.5919, 0.7759], ["O", 0.7365, 0.6617, 0.6595], ["O", 0.66, 0.5067, 0.8876], ["Si", 0.4872, 0.8132, 0.6021], ["O", 0.3027, 0.0031, 0.701], ["Ba", 0.2755, 0.5103, 0.7989], ["O", 0.7616, 0.8913, 0.907], ["O", 0.3303, 0.7188, 0.964], ["O", 0.016, 0.986, 0.5901], ["O", 0.3621, 0.3125, 0.7138], ["O", 0.9802, 0.8358, 0.6361], ["O", 0.7961, 0.8733, 0.6239], ["O", 0.9888, 0.1266, 0.8913], ["O", 0.8023, 0.735, 0.7992], ["O", 0.4532, 0.9172, 0.7113], ["O", 0.1488, 0.7854, 0.5896], ["O", 0.5, 0.0497, 0.6637], ["Si", 0.9128, 0.8516, 0.6072], ["O", 0.8619, 0.2182, 0.5892], ["Ba", 0.9743, 0.6371, 0.7513], ["Si", 0.0084, 0.3384, 0.6016], ["O", 0.4903, 0.7944, 0.6328], ["O", 0.3675, 0.498, 0.6781], ["O", 0.3181, 0.6805, 0.5908], ["O", 0.6605, 0.4907, 0.9769], ["O", 0.1331, 0.7921, 0.9632], ["Si", 0.6021, 0.1188, 0.8833], ["Ba", 0.4674, 0.3091, 0.7619], ["Ba", 0.3417, 0.4541, 0.6291], ["O", 0.0551, 0.5243, 0.9647], ["O", 0.3767, 0.1827, 0.5901], ["O", 0.1258, 0.3068, 0.6985], ["O", 0.338, 0.307, 0.8039], ["O", 0.661, 0.2801, 0.8714], ["O", 0.7613, 0.1423, 0.7989], ["Ba", 0.6102, 0.4701, 0.6956], ["O", 0.7418, 0.8401, 0.7581], ["O", 0.0508, 0.9215, 0.895], ["Si", 0.8205, 0.0133, 0.8849], ["O", 0.6994, 0.8026, 0.9653], ["Si", 0.1635, 0.7462, 0.8178], ["Si", 0.9122, 0.1589, 0.7911], ["Si", 0.1179, 0.0889, 0.8924], ["O", 0.5676, 0.6202, 0.8277], ["O", 0.0858, 0.802, 0.8377], ["O", 0.2284, 0.1565, 0.8688], ["O", 0.7912, 0.1567, 0.9618]]}, "structure_after_r2scan": {"lattice_angstrom": [[9.567, 5.524, 0.0], [-9.567, 5.524, 0.0], [0.0, 0.0, 50.66]], "sites_fractional": [["Ga", 0.0032, 0.5009, 0.5517], ["Ga", 0.1652, 0.8312, 0.5537], ["Ga", 0.0035, 0.0013, 0.5544], ["Ga", 0.1678, 0.3354, 0.5548], ["Ga", 0.336, 0.6692, 0.5525], ["Ga", 0.3371, 0.1675, 0.5541], ["Ga", 0.5031, 0.4996, 0.5534], ["Ga", 0.6565, 0.8254, 0.5533], ["Ga", 0.5015, 0.9986, 0.5549], ["Ga", 0.6682, 0.3343, 0.5532], ["Ga", 0.8358, 0.674, 0.5543], ["Ga", 0.8353, 0.1701, 0.5544], ["N", 0.1685, 0.6666, 0.5402], ["N", 0.3338, 0.9983, 0.5422], ["N", 0.1693, 0.1695, 0.5423], ["N", 0.3348, 0.5012, 0.542], ["N", 0.497, 0.8349, 0.5393], ["N", 0.5015, 0.3322, 0.5397], ["N", 0.668, 0.6656, 0.5406], ["N", 0.8307, 0.9978, 0.5433], ["N", 0.6672, 0.1662, 0.5418], ["N", 0.8367, 0.5049, 0.5422], ["N", 0.0026, 0.8359, 0.5406], ["N", 0.0023, 0.3342, 0.5403], ["Ga", 0.1673, 0.6672, 0.5021], ["Ga", 0.3338, 0.9998, 0.5033], ["Ga", 0.1674, 0.1673, 0.5032], ["Ga", 0.3334, 0.5, 0.503], ["Ga", 0.4995, 0.834, 0.5019], ["Ga", 0.4999, 0.333, 0.5022], ["Ga", 0.6669, 0.6663, 0.5025], ["Ga", 0.8328, 0.9996, 0.5036], ["Ga", 0.6663, 0.1661, 0.503], ["Ga", 0.8334, 0.5011, 0.5029], ["Ga", 0.0003, 0.8336, 0.5026], ["Ga", 0.0006, 0.3331, 0.5023], ["N", 0.0, 0.5, 0.4899], ["N", 0.1667, 0.8333, 0.4899], ["N", 0.0, 0.0, 0.4899], ["N", 0.1667, 0.3333, 0.4899], ["N", 0.3333, 0.6667, 0.4899], ["N", 0.3333, 0.1667, 0.4899], ["N", 0.5, 0.5, 0.4899], ["N", 0.6667, 0.8333, 0.4899], ["N", 0.5, 0.0, 0.4899], ["N", 0.6667, 0.3333, 0.4899], ["N", 0.8333, 0.6667, 0.4899], ["N", 0.8333, 0.1667, 0.4899], ["Ga", 0.0, 0.5, 0.4513], ["Ga", 0.1667, 0.8333, 0.4513], ["Ga", 0.0, 0.0, 0.4513], ["Ga", 0.1667, 0.3333, 0.4513], ["Ga", 0.3333, 0.6667, 0.4513], ["Ga", 0.3333, 0.1667, 0.4513], ["Ga", 0.5, 0.5, 0.4513], ["Ga", 0.6667, 0.8333, 0.4513], ["Ga", 0.5, 0.0, 0.4513], ["Ga", 0.6667, 0.3333, 0.4513], ["Ga", 0.8333, 0.6667, 0.4513], ["Ga", 0.8333, 0.1667, 0.4513], ["N", 0.1667, 0.6667, 0.4387], ["N", 0.3333, 1.0, 0.4387], ["N", 0.1667, 0.1667, 0.4387], ["N", 0.3333, 0.5, 0.4387], ["N", 0.5, 0.8333, 0.4387], ["N", 0.5, 0.3333, 0.4387], ["N", 0.6667, 0.6667, 0.4387], ["N", 0.8333, 1.0, 0.4387], ["N", 0.6667, 0.1667, 0.4387], ["N", 0.8333, 0.5, 0.4387], ["N", 0.0, 0.8333, 0.4387], ["N", 1.0, 0.3333, 0.4387], ["Ga", 0.1667, 0.6667, 0.4], ["Ga", 0.3333, 1.0, 0.4], ["Ga", 0.1667, 0.1667, 0.4], ["Ga", 0.3333, 0.5, 0.4], ["Ga", 0.5, 0.8333, 0.4], ["Ga", 0.5, 0.3333, 0.4], ["Ga", 0.6667, 0.6667, 0.4], ["Ga", 0.8333, 1.0, 0.4], ["Ga", 0.6667, 0.1667, 0.4], ["Ga", 0.8333, 0.5, 0.4], ["Ga", 0.0, 0.8333, 0.4], ["Ga", 1.0, 0.3333, 0.4], ["N", 0.0, 0.5, 0.3874], ["N", 0.1667, 0.8333, 0.3874], ["N", 0.0, 0.0, 0.3874], ["N", 0.1667, 0.3333, 0.3874], ["N", 0.3333, 0.6667, 0.3874], ["N", 0.3333, 0.1667, 0.3874], ["N", 0.5, 0.5, 0.3874], ["N", 0.6667, 0.8333, 0.3874], ["N", 0.5, 0.0, 0.3874], ["N", 0.6667, 0.3333, 0.3874], ["N", 0.8333, 0.6667, 0.3874], ["N", 0.8333, 0.1667, 0.3874], ["Ga", 0.0, 0.5, 0.3488], ["Ga", 0.1667, 0.8333, 0.3488], ["Ga", 0.0, 0.0, 0.3488], ["Ga", 0.1667, 0.3333, 0.3488], ["Ga", 0.3333, 0.6667, 0.3488], ["Ga", 0.3333, 0.1667, 0.3488], ["Ga", 0.5, 0.5, 0.3488], ["Ga", 0.6667, 0.8333, 0.3488], ["Ga", 0.5, 0.0, 0.3488], ["Ga", 0.6667, 0.3333, 0.3488], ["Ga", 0.8333, 0.6667, 0.3488], ["Ga", 0.8333, 0.1667, 0.3488], ["N", 0.1667, 0.6667, 0.3361], ["N", 0.3333, 1.0, 0.3361], ["N", 0.1667, 0.1667, 0.3361], ["N", 0.3333, 0.5, 0.3361], ["N", 0.5, 0.8333, 0.3361], ["N", 0.5, 0.3333, 0.3361], ["N", 0.6667, 0.6667, 0.3361], ["N", 0.8333, 1.0, 0.3361], ["N", 0.6667, 0.1667, 0.3361], ["N", 0.8333, 0.5, 0.3361], ["N", 0.0, 0.8333, 0.3361], ["N", 1.0, 0.3333, 0.3361], ["H", 0.3333, 1.0, 0.316], ["H", 0.1667, 0.1667, 0.316], ["H", 0.3333, 0.5, 0.316], ["H", 0.5, 0.8333, 0.316], ["H", 0.6667, 0.6667, 0.316], ["H", 0.6667, 0.1667, 0.316], ["H", 0.8333, 0.5, 0.316], ["H", 0.0, 0.8333, 0.316], ["H", 1.0, 0.3333, 0.316], ["Ga", 0.0098, 0.5022, 0.0003], ["Ga", 0.1585, 0.825, 0.9988], ["Ga", 0.998, 0.9998, 0.9991], ["Ga", 0.1664, 0.3309, 0.9989], ["Ga", 0.3366, 0.672, 0.9989], ["Ga", 0.329, 0.1656, 0.0018], ["Ga", 0.5151, 0.4992, 0.0006], ["Ga", 0.6767, 0.8321, 0.9989], ["Ga", 0.5006, 0.0026, 0.0064], ["Ga", 0.6668, 0.35, 0.0011], ["Ga", 0.8146, 0.6505, 0.0011], ["Ga", 0.8309, 0.1673, 0.9963], ["N", 0.172, 0.6692, 0.0139], ["N", 0.3274, 0.995, 0.0119], ["N", 0.1633, 0.1644, 0.0137], ["N", 0.3402, 0.5018, 0.0096], ["N", 0.5071, 0.837, 0.0119], ["N", 0.4935, 0.3266, 0.0148], ["N", 0.6642, 0.6668, 0.0154], ["N", 0.8353, 0.0046, 0.0121], ["N", 0.6654, 0.1758, 0.0117], ["N", 0.8428, 0.5008, 0.0134], ["N", 0.9904, 0.8261, 0.0108], ["N", 0.0005, 0.3311, 0.0118], ["Ga", 0.1672, 0.6669, 0.0514], ["Ga", 0.3306, 0.999, 0.0515], ["Ga", 0.1652, 0.1666, 0.0514], ["Ga", 0.3342, 0.4998, 0.0499], ["Ga", 0.5012, 0.8315, 0.0512], ["Ga", 0.4991, 0.3327, 0.0523], ["Ga", 0.6665, 0.6671, 0.0526], ["Ga", 0.8341, 0.0012, 0.0503], ["Ga", 0.6694, 0.1701, 0.0512], ["Ga", 0.8357, 0.5008, 0.0517], ["Ga", 0.9981, 0.8326, 0.0503], ["Ga", 0.9998, 0.3324, 0.0503], ["N", 0.0, 0.5, 0.0639], ["N", 0.1667, 0.8333, 0.0639], ["N", 0.0, 0.0, 0.0639], ["N", 0.1667, 0.3333, 0.0639], ["N", 0.3333, 0.6667, 0.0639], ["N", 0.3333, 0.1667, 0.0639], ["N", 0.5, 0.5, 0.0639], ["N", 0.6667, 0.8333, 0.0639], ["N", 0.5, 0.0, 0.0639], ["N", 0.6667, 0.3333, 0.0639], ["N", 0.8333, 0.6667, 0.0639], ["N", 0.8333, 0.1667, 0.0639], ["Ga", 0.0, 0.5, 0.1025], ["Ga", 0.1667, 0.8333, 0.1025], ["Ga", 0.0, 0.0, 0.1025], ["Ga", 0.1667, 0.3333, 0.1025], ["Ga", 0.3333, 0.6667, 0.1025], ["Ga", 0.3333, 0.1667, 0.1025], ["Ga", 0.5, 0.5, 0.1025], ["Ga", 0.6667, 0.8333, 0.1025], ["Ga", 0.5, 0.0, 0.1025], ["Ga", 0.6667, 0.3333, 0.1025], ["Ga", 0.8333, 0.6667, 0.1025], ["Ga", 0.8333, 0.1667, 0.1025], ["N", 0.1667, 0.6667, 0.1152], ["N", 0.3333, 1.0, 0.1152], ["N", 0.1667, 0.1667, 0.1152], ["N", 0.3333, 0.5, 0.1152], ["N", 0.5, 0.8333, 0.1152], ["N", 0.5, 0.3333, 0.1152], ["N", 0.6667, 0.6667, 0.1152], ["N", 0.8333, 1.0, 0.1152], ["N", 0.6667, 0.1667, 0.1152], ["N", 0.8333, 0.5, 0.1152], ["N", 0.0, 0.8333, 0.1152], ["N", 1.0, 0.3333, 0.1152], ["Ga", 0.1667, 0.6667, 0.1538], ["Ga", 0.3333, 1.0, 0.1538], ["Ga", 0.1667, 0.1667, 0.1538], ["Ga", 0.3333, 0.5, 0.1538], ["Ga", 0.5, 0.8333, 0.1538], ["Ga", 0.5, 0.3333, 0.1538], ["Ga", 0.6667, 0.6667, 0.1538], ["Ga", 0.8333, 1.0, 0.1538], ["Ga", 0.6667, 0.1667, 0.1538], ["Ga", 0.8333, 0.5, 0.1538], ["Ga", 0.0, 0.8333, 0.1538], ["Ga", 1.0, 0.3333, 0.1538], ["N", 0.0, 0.5, 0.1664], ["N", 0.1667, 0.8333, 0.1664], ["N", 0.0, 0.0, 0.1664], ["N", 0.1667, 0.3333, 0.1664], ["N", 0.3333, 0.6667, 0.1664], ["N", 0.3333, 0.1667, 0.1664], ["N", 0.5, 0.5, 0.1664], ["N", 0.6667, 0.8333, 0.1664], ["N", 0.5, 0.0, 0.1664], ["N", 0.6667, 0.3333, 0.1664], ["N", 0.8333, 0.6667, 0.1664], ["N", 0.8333, 0.1667, 0.1664], ["Ga", 0.0, 0.5, 0.2051], ["Ga", 0.1667, 0.8333, 0.2051], ["Ga", 0.0, 0.0, 0.2051], ["Ga", 0.1667, 0.3333, 0.2051], ["Ga", 0.3333, 0.6667, 0.2051], ["Ga", 0.3333, 0.1667, 0.2051], ["Ga", 0.5, 0.5, 0.2051], ["Ga", 0.6667, 0.8333, 0.2051], ["Ga", 0.5, 0.0, 0.2051], ["Ga", 0.6667, 0.3333, 0.2051], ["Ga", 0.8333, 0.6667, 0.2051], ["Ga", 0.8333, 0.1667, 0.2051], ["N", 0.1667, 0.6667, 0.2177], ["N", 0.3333, 1.0, 0.2177], ["N", 0.1667, 0.1667, 0.2177], ["N", 0.3333, 0.5, 0.2177], ["N", 0.5, 0.8333, 0.2177], ["N", 0.5, 0.3333, 0.2177], ["N", 0.6667, 0.6667, 0.2177], ["N", 0.8333, 1.0, 0.2177], ["N", 0.6667, 0.1667, 0.2177], ["N", 0.8333, 0.5, 0.2177], ["N", 0.0, 0.8333, 0.2177], ["N", 1.0, 0.3333, 0.2177], ["H", 0.3333, 1.0, 0.2378], ["H", 0.1667, 0.1667, 0.2378], ["H", 0.3333, 0.5, 0.2378], ["H", 0.5, 0.8333, 0.2378], ["H", 0.6667, 0.6667, 0.2378], ["H", 0.6667, 0.1667, 0.2378], ["H", 0.8333, 0.5, 0.2378], ["H", 0.0, 0.8333, 0.2378], ["H", 1.0, 0.3333, 0.2378], ["O", 0.1489, 0.3486, 0.5912], ["O", 0.6568, 0.342, 0.5892], ["Si", 0.8582, 0.8926, 0.778], ["Ba", 0.8306, 0.7478, 0.8568], ["O", 0.9122, 0.1815, 0.7591], ["Si", 0.174, 0.6749, 0.9515], ["O", 0.1691, 0.6609, 0.9204], ["O", 0.9891, 0.9182, 0.7613], ["Ba", 0.8502, 0.4062, 0.822], ["O", 0.7567, 0.1508, 0.6994], ["O", 0.2055, 0.1768, 0.9217], ["O", 0.5086, 0.0056, 0.8649], ["Ba", 0.5244, 0.3206, 0.9287], ["O", 0.7508, 0.1197, 0.8927], ["Ba", 0.6425, 0.0714, 0.7509], ["O", 0.8018, 0.9249, 0.672], ["Ba", 0.2347, 0.8348, 0.8797], ["O", 0.4285, 0.861, 0.7798], ["Si", 0.7581, 0.447, 0.8872], ["O", 0.7685, 0.3596, 0.6705], ["Si", 0.7405, 0.2889, 0.6997], ["O", 0.6556, 0.4801, 0.8055], ["O", 0.8119, 0.9774, 0.8552], ["O", 0.4945, 0.4565, 0.5882], ["O", 0.1386, 0.6543, 0.6341], ["O", 0.7894, 0.4224, 0.9173], ["O", 0.1423, 0.7336, 0.707], ["Ba", 0.5037, 0.786, 0.6836], ["O", 0.7129, 0.6221, 0.7405], ["O", 0.5239, 0.1014, 0.9137], ["O", 0.2342, 0.9097, 0.8007], ["O", 0.5128, 0.9643, 0.5904], ["Si", 0.797, 0.8225, 0.6495], ["O", 0.4398, 0.1044, 0.7712], ["Si", 0.6228, 0.6946, 0.7486], ["Ba", 0.4659, 0.3736, 0.8468], ["Ba", 0.9634, 0.339, 0.9259], ["O", 0.523, 0.6892, 0.7261], ["O", 0.324, 0.186, 0.9659], ["O", 0.8397, 0.7111, 0.5902], ["Ba", 0.7355, 0.1119, 0.6447], ["O", 0.1597, 0.2985, 0.9629], ["Si", 0.3412, 0.9399, 0.776], ["O", 0.5138, 0.3383, 0.6313], ["O", 0.2332, 0.8766, 0.75], ["O", 0.2697, 0.2709, 0.6648], ["Ba", 0.8085, 0.5176, 0.6306], ["Ba", 0.9561, 0.0809, 0.7168], ["O", 0.0425, 0.0211, 0.9631], ["Ba", 0.5765, 0.9083, 0.8246], ["Si", 0.1585, 0.6685, 0.6037], ["Si", 0.4465, 0.0708, 0.6943], ["O", 0.0351, 0.5077, 0.5899], ["O", 0.0212, 0.3007, 0.8072], ["Ba", 0.1328, 0.088, 0.8193], ["Ba", 0.8795, 0.7817, 0.9328], ["O", 0.2642, 0.731, 0.8335], ["O", 0.8864, 0.0192, 0.7984], ["Ba", 0.6037, 0.929, 0.9372], ["Si", 0.2682, 0.3602, 0.6907], ["O", 0.8863, 0.5305, 0.8676], ["Ba", 0.0688, 0.5014, 0.6802], ["Si", 0.2567, 0.8787, 0.7185], ["O", 0.055, 0.6295, 0.7991], ["Si", 0.5089, 0.3256, 0.6001], ["Si", 0.1778, 0.167, 0.9533], ["Ba", 0.2658, 0.0739, 0.6409], ["O", 0.8203, 0.4094, 0.7212], ["O", 0.5639, 0.7517, 0.5845], ["O", 0.9877, 0.345, 0.6334], ["Si", 0.639, 0.6162, 0.8027], ["O", 0.5638, 0.2188, 0.7073], ["O", 0.5423, 0.6127, 0.777], ["O", 0.6926, 0.659, 0.6544], ["O", 0.6548, 0.5135, 0.8882], ["Si", 0.4837, 0.814, 0.6018], ["O", 0.2798, 0.0214, 0.7018], ["Ba", 0.2606, 0.5298, 0.7996], ["O", 0.7634, 0.8934, 0.9054], ["O", 0.3293, 0.7138, 0.964], ["O", 0.0178, 0.9907, 0.5904], ["O", 0.3605, 0.3517, 0.7149], ["O", 0.9508, 0.8349, 0.637], ["O", 0.782, 0.8843, 0.6198], ["O", 0.9926, 0.1363, 0.8935], ["O", 0.7976, 0.7539, 0.7977], ["O", 0.4288, 0.9352, 0.7131], ["O", 0.1405, 0.7881, 0.5891], ["O", 0.471, 0.0511, 0.6643], ["Si", 0.9038, 0.8574, 0.6066], ["O", 0.866, 0.2228, 0.5893], ["Ba", 0.9559, 0.6537, 0.7515], ["Si", 0.0089, 0.3452, 0.6027], ["O", 0.4901, 0.7991, 0.6324], ["O", 0.3395, 0.524, 0.6792], ["O", 0.3125, 0.6889, 0.5913], ["O", 0.6589, 0.4907, 0.9767], ["O", 0.1372, 0.7934, 0.9631], ["Si", 0.6029, 0.1234, 0.8857], ["Ba", 0.4393, 0.3261, 0.7628], ["Ba", 0.3769, 0.4916, 0.631], ["O", 0.0532, 0.5246, 0.965], ["O", 0.3725, 0.1796, 0.5899], ["O", 0.1098, 0.315, 0.6993], ["O", 0.3209, 0.3258, 0.8063], ["O", 0.6539, 0.2832, 0.8739], ["O", 0.7467, 0.1547, 0.7997], ["Ba", 0.6034, 0.4908, 0.6963], ["O", 0.724, 0.8605, 0.7587], ["O", 0.0555, 0.9315, 0.8962], ["Si", 0.8263, 0.0246, 0.8851], ["O", 0.7035, 0.8005, 0.9654], ["Si", 0.1515, 0.7616, 0.8184], ["Si", 0.8979, 0.1751, 0.7907], ["Si", 0.1216, 0.0985, 0.8936], ["O", 0.5725, 0.6434, 0.8289], ["O", 0.0711, 0.8088, 0.8393], ["O", 0.2299, 0.1701, 0.8698], ["O", 0.7922, 0.1569, 0.962]]}, "definitions": "The barrier for holes is the channel's valence edge less the insulator's, and that for electrons is the insulator's conduction edge less the channel's. By our own rule, the glass's valence edge passes over one filled level for every 20 anions, which in oxides usually puts it 0.2 to 0.7 eV under the highest, and with nitrogen can put it further. Its conduction edge passes over up to as many empty levels that are spread over fewer than ten atoms.", "run_times": ["r²SCAN and HSE06 on the channel's crystal (4 atoms): 11 s on 16 vCPUs (Intel Xeon).", "melt, quench and vibrations of the glass with PET-MAD, 6 runs (105 atoms): 1,019 to 1,570 s each on 4 vCPUs (AMD EPYC, Intel Xeon).", "r²SCAN relaxation of the glass in the DFT code, 6 runs (105 atoms): 133 to 418 s each on 16 vCPUs (AMD EPYC).", "levels of the glass in the DFT code, once with HSE06 and twice with dielectric-dependent PBE0, 6 runs (105 atoms): 228 to 705 s each on 16 vCPUs (AMD EPYC, Intel Xeon).", "melt and quench of the insulator on the channel with PET-MAD, 10 runs (287 atoms): 777 to 1,509 s each on 16 vCPUs (AMD EPYC, Intel Xeon).", "r²SCAN relaxation of the stack in the DFT code, 10 runs (377 atoms): 373 to 1,423 s each on 16 vCPUs (AMD EPYC, Intel Xeon)."]}